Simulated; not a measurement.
{"formula": "Ag2MgSiS4", "space_group": "I-4", "property": "surface energy and band edges", "of": {"face": "(1 0 1)", "terminations": ["S, with Mg at 0.37 Å beneath it as cut", "Ag, with S at 0.81 Å and Ag at 1.26 Å beneath it as cut"]}, "method": {"name": "r²SCAN on a slab", "program": "dft"}, "notes": ["The cut breaks 8.7 Ag–S (2.54 to 2.60 Å) and 2.9 Mg–S (2.44 Å) bonds per nm², for the two new faces together.", "The slab's two sides differ, so its energy and stress are their means, and any pair of numbers is in the order of the terminations.", "The slab is bare and stoichiometric. A learned potential (PET-OMat) chose its cut.", "The remaining notes are on the crystal's structure and ground state.", "r²SCAN puts Cu's and Ag's filled d levels too high, so such a compound's gap is typically 0.6 to 1.1 eV too narrow, and can close."], "caution": "Some of these results are doubtful; see the notes after them.", "values": {"mean_surface_energy_J_per_m2": null, "ionisation_energy_eV": null, "electron_affinity_eV": null}, "structure": {"cell": {"a": 5.714, "c": 10.617}, "sites": [["Ag", "2a", 0, 0, 0], ["Ag", "2c", 0, 0.5, 0.25], ["Mg", "2b", 0, 0, 0.5], ["Si", "2d", 0, 0.5, 0.75], ["S", "8g", 0.2088, 0.276, 0.6348]], "relaxed_in": "r²SCAN", "starting_structure": "a calculated one from the Alexandria database", "slab": {"atoms": 32, "thickness_A": 20.1, "surface_cell": {"a": 5.71, "b": 6.67, "gamma": 115.4}}}, "ground_state": {"method": "r²SCAN", "program": "dft", "energy_above_hull_meV_per_atom": 6, "magnetic_order": "none"}, "notes_on_the_results": {"notes": ["As cut, the slab has an electric field inside, from a polar cut or from charge that passes between its sides, and it wasn't relaxed. Another termination of this face needn't have one. Such a field tilts a slab's levels, and makes its energy depend on its thickness. So its figures are unreliable, and none is given as a value."], "on_the_method": {"known_error": "None applies, since it gives no value."}}, "run_times": {"this_property": ["The learned potential PET-OMat, first guess at the structure, which DFT may not use (8 atoms): 11 s on 4 vCPUs (AMD EPYC).", "The learned potential PET-OMat, screening and relaxations of candidate slabs, 5 runs (at most 128 atoms): from 60 s (1 face) to 5.8 min (14 faces) on 16 vCPUs, summing to 13 min.", "r²SCAN single point, 24 runs: from 16 s (48 atoms, 4 k-points, cell with vacuum) to 8.3 min (128 atoms, 30 k-points, cell with vacuum) on 16 vCPUs (AMD EPYC), summing to 30 min.", "r²SCAN single point, 9 runs: from 6 s (8 atoms, 60 k-points) to 19 s (32 atoms, 4 k-points, cell with vacuum) on 4 vCPUs, summing to 1.9 min.", "r²SCAN relaxation in a fixed cell, 4 runs (cell with vacuum): from 24 s (32 atoms, 6 k-points, 6 steps) to 87 s (80 atoms, 4 k-points, 8 steps) on 16 vCPUs (AMD EPYC), summing to 3.6 min.", "r²SCAN single point with band energies, 2 runs (cell with vacuum): 45 s (48 atoms, 9 k-points, bands at 20 k-points) and 2.5 min (80 atoms, 6 k-points, bands at 14 k-points) on 16 vCPUs (AMD EPYC).", "r²SCAN single point with band energies (8 atoms, 4×4×4 k-mesh, bands at 1 k-point): 8 s on 4 vCPUs (Intel Xeon).", "HSE06 single point with band energies (8 atoms, 4×4×4 k-mesh, bands at 1 k-point): 19 s on 16 vCPUs (AMD EPYC).", "HSE06 single point, 2 runs (4 k-points, cell with vacuum): 6.4 min (32 atoms) and 25 min (48 atoms) on 16 vCPUs.", "Together these used 22 vCPU-hours.", "These runs were for 8 cuts of its faces together."]}}